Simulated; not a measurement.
{"formula": "InCl", "space_group": "P2_13", "property": "band gap under pressure", "method": {"name": "r²SCAN+rVV10, from cells of slightly less and more volume with the shape and atoms relaxed, at 0 K", "program": "dft", "known_error": "In our tests of r²SCAN on nine mostly stiff crystals without moments, the gap's dE/d ln V was on average 1.0 eV from the measured one and its dE/dP 7 meV per GPa, though a soft crystal's error per GPa can be many times that."}, "notes": ["The remaining notes are on the crystal's structure and ground state.", "The gap of a halide in r²SCAN+rVV10 is typically 25 to 35% too narrow, by our tests."], "caution": "The crystal's structure or ground state is in some doubt; see the notes after the results.", "values": {"gap_slope_with_pressure_meV_per_GPa": -149, "gap_slope_with_log_volume_eV": 3.01, "least_direct_gap_slope_with_log_volume_eV": 3.05, "hydrostatic_bulk_modulus_GPa": 20.3}, "structure": {"cell": {"a": 12.148}, "sites": [["In", "4a", 0.0337, 0.0337, 0.0337], ["In", "4a", 0.4642, 0.4642, 0.4642], ["In", "12b", 0.0318, 0.7488, 0.7832], ["In", "12b", 0.0287, 0.7517, 0.285], ["Cl", "4a", 0.2068, 0.2068, 0.2068], ["Cl", "4a", 0.8025, 0.8025, 0.8025], ["Cl", "12b", -0.0055, 0.3041, 0.9433], ["Cl", "12b", 0.0156, 0.3054, 0.4393]], "relaxed_in": "r²SCAN+rVV10", "starting_structure": "a measured one from the Crystallography Open Database"}, "ground_state": {"method": "r²SCAN+rVV10", "program": "dft", "energy_above_hull_meV_per_atom": 3, "band_gap_eV": 2.24, "magnetic_order": "none"}, "notes_on_the_results": {"notes": ["With 2% less and more volume (steps of 0.02 in ln V), and the shape and atoms relaxed, the pressure changes by +0.44 and −0.37 GPa, which is a bulk modulus of 20.3 GPa.", "The r²SCAN+rVV10 gap changes by −57 meV when squeezed and by +63 meV when stretched, so dE/d ln V is 3.01 eV and dE/dP is −148.7 meV per GPa.", "The least direct gap changes by −58 meV when squeezed and by +64 meV when stretched, so its dE/d ln V is 3.05 eV and its dE/dP is −150.4 meV per GPa.", "The remaining notes are on the crystal's structure and ground state.", "Its volume ends 5% smaller than in the measured structure from which it began, which is beyond the usual error."]}, "run_times": {"this_property": ["r²SCAN+rVV10 relaxation in a fixed cell, 3 runs (64 atoms, 3×3×3 k-mesh): from 69 s (4 steps) to 1.9 min (5 steps) on 16 vCPUs (Intel Xeon), summing to 4.4 min.", "r²SCAN+rVV10 single point with band energies, 3 runs (64 atoms, 2×2×2 k-mesh, bands at 28 k-points): 2.3 to 2.5 min each on 16 vCPUs (Intel Xeon), summing to 7.2 min.", "Together these used 3.1 vCPU-hours."]}}